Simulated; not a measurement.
{"formula": "MnPS3", "space_group": "P-31m", "property": "magnetic ground state among collinear orders", "method": {"name": "r²SCAN+rVV10", "program": "dft", "known_error": "On insulators without a U in our tests, it told rightly whether a magnet has a net moment or is an antiferromagnet in 124 of 135, missed measured ordered moments by 0.4 μB on average, and gave an order to 9 of 22 that really have none."}, "notes": ["The moments are spins alone, and a site's is that within a sphere whose radius is about 0.4 of its atom's shortest bond.", "Without a U, the gap in r²SCAN+rVV10 of a compound with moments on an open d shell can be several times too narrow."], "caution": "Some of these results are doubtful; see the notes after them.", "structure": {"cell": {"a": 6.029, "c": 6.502}, "sites": [["Mn", "2c", "1/3", "2/3", 0], ["P", "2e", 0, 0, 0.1691], ["S", "6k", 0.3257, 0, 0.2486]], "relaxed_in": "r²SCAN+rVV10", "starting_structure": "a calculated one from the Open Quantum Materials Database"}, "values": {"magnetic_order": "antiferromagnetic", "kind_of_order_is_decided_in_this_method": true, "net_moment_μB_per_formula_unit": 0.0, "site_moments_μB": {"Mn": [4.33, -4.33]}, "list_of_orders": [{"order": "the ground state's order (spins opposed in all of the Mn–Mn pairs at 3.49 Å and all at 6.51 Å)", "energy_meV_per_magnetic_atom": -58}, {"order": "spins opposed in all of the Mn–Mn pairs at 3.49 Å and none at 6.51 Å", "energy_meV_per_magnetic_atom": -57}, {"order": "spins opposed in 1/3 of the Mn–Mn pairs at 3.49 Å and all at 6.51 Å", "energy_meV_per_magnetic_atom": -36}, {"order": "spins opposed in 1/3 of the Mn–Mn pairs at 3.49 Å and none at 6.51 Å", "energy_meV_per_magnetic_atom": -36}, {"order": "parallel spins", "energy_meV_per_magnetic_atom": 0}]}, "ground_state": {"method": "r²SCAN+rVV10", "program": "dft", "energy_above_hull_meV_per_atom": 0}, "notes_on_the_results": {"notes": ["By their coarse meshes of k-points, the list's energies can be several meV off.", "Spins are opposed in all of the Mn–Mn pairs at 3.48 Å.", "This is the lowest state found from 13 collinear starts. The list's distances and energies, per Mn, are from rougher runs with fewer k-points, on the structure relaxed from parallel spins. With the two compared states relaxed and with the full k-points, this state lies 59 meV per Mn below parallel spins. The list leaves out further states, from −31 up."]}}